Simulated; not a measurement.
{"formula": "ZnIn2SnP4", "space_group": "I-42m", "property": "point defect", "of": {"defect": "Li on Zn's site"}, "method": {"name": "DD-RSH-CAM supercell at one k-point, with the atoms held where r²SCAN left them after a search in PBEsol, and corrected for its size", "program": "VASP 6.6.1, with our DFT code for the band gap and the permittivities, and pydefect 0.10.1 for the correction", "known_error": "Four deep acceptors' levels were 0.4 to 1.2 eV deeper than measured."}, "notes": ["Only the nearest neighbours are listed, so longer bonds may be left out.", "A shallow level's depth isn't the hybrid's own, since the model takes its mass and permittivity from the study in r²SCAN."], "structure": {"cell": {"a": 5.775, "c": 11.587}, "sites": [["Zn", "2a", 0, 0, 0], ["In", "4d", 0, 0.5, 0.25], ["Sn", "2b", 0, 0, 0.5], ["P", "8i", 0.2401, 0.2401, 0.1189]], "relaxed_in": "r²SCAN", "starting_structure": "a calculated one, made by putting other elements into a structure from the Materials Project or the Crystallography Open Database and relaxing it with the learned potential PET-OMat"}, "values": {"host_band_gap_eV": 1.52, "stable_charges": [0, -1], "transition_levels": [{"charges": "0/-1", "above_valence_band_eV": 0.03, "below_conduction_band_eV": 1.49, "kind": "shallow acceptor"}]}, "ground_state": {"method": "r²SCAN", "program": "our DFT code", "energy_above_hull_meV_per_atom": 8, "magnetic_order": "none"}, "notes_on_the_results": {"notes": ["Charges from +3 to −1 were calculated, in a supercell of 48 atoms whose images lie 10.8 Å apart. There, at one mean-value k-point, away from Γ, VASP relaxed 18 defect structures with PBEsol, and then, with r²SCAN, the best at each charge that the defect held. A relaxation stops, often at its first step in the second functional, once it is predicted to gain under 4 meV more in the first or 8 meV in the second, and that gain is counted. One that runs out of steps may have up to 50 meV left. The size correction (after Kumagai and Oba) uses a static permittivity of 12.8.", "VASP then ran DD-RSH-CAM on two of the defect's structures and on the perfect cell, with the atoms held. Those are the states that were stable in r²SCAN or might become so, and the hybrid hasn't tested any other charge. The valence-band top is the perfect cell's highest level, moved by r²SCAN's step from its k-point to the true top, and the gap of 1.5 eV is DD-RSH-CAM's by our DFT code. These values leave out spin–orbit coupling, which narrows the ground state's gap by 0.03 eV. DD-RSH-CAM's share of exact exchange falls from 100% at short range to 10% at long range, which is the inverse of the crystal's electronic permittivity, and is half way between at 0.4 Å.", "As the Fermi level rises through the gap, the defect's charge goes from 0 to −1. (0/−1) is shallow: no deeper state of its hole was found, and a hydrogen-like model with a calculated band mass of 0.41 free-electron masses binds it by roughly 0.034 eV. No positive state was found to be stable in the gap.", "Counting from the valence-band top, the study from r²SCAN's energies, in HSE06's gap of 1.5 eV, has (0/−1) shallow, about 0.034 eV from the valence-band top by a hydrogen-like model.", "At a charge of −1, it has 4 P at 2.42 Å, where Zn had 4 P at 2.40 Å.", "The remaining notes are on the crystal's structure and ground state.", "At its size, the gap in r²SCAN is typically 20 to 40% too narrow, by our tests, and can be under half the real one."]}, "run_times": {"this_property": ["Our DFT code, r²SCAN DFPT permittivity and Born charges with their ground state (8 atoms, 147 k-points, 8×8×8 k-mesh for the density and further k-points of its own for the field's response): 76 s on 16 vCPUs (AMD EPYC).", "Our DFT code, RPA@r²SCAN dielectric matrix at one q-point with its ground state (8 atoms, 4 k-points, 806 empty bands, 150 eV screening cutoff): 12 s on 16 vCPUs (AMD EPYC).", "Our DFT code, DD-RSH-CAM single point (8 atoms, 75 k-points): 26 s on 16 vCPUs (AMD EPYC).", "Our DFT code, DD-RSH-CAM's screened stand-in single point with band energies (8 atoms, 75 k-points, bands at 3 k-points): 81 s on 16 vCPUs (AMD EPYC).", "Our DFT code, r²SCAN single point (8 atoms, 75 k-points): 7 s on 4 vCPUs (AMD EPYC).", "Our DFT code, HSE06 single point with band energies (8 atoms, 75 k-points, bands at 3 k-points): 55 s on 16 vCPUs (AMD EPYC).", "Our DFT code, r²SCAN single point with band energies (8 atoms, 5×5×5 k-mesh, bands at 4 k-points): 8 s on 4 vCPUs (AMD EPYC).", "Our DFT code, r²SCAN DFPT Γ-point phonons, permittivity and Born charges with their ground state (8 atoms, 147 k-points, 8×8×8 k-mesh for the density and further k-points of its own for the field's response): 92 s on 16 vCPUs (AMD EPYC).", "pydefect, finite-size charge corrections, 20 runs: 2 to 3 s each on 4 vCPUs (AMD EPYC), summing to 53 s.", "Its runs, timed or not, include those on the perfect crystal, and the semilocal search for the defect's structures."]}}